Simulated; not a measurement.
{"formula": "HfTiO4", "space_group": "Cmmm", "property": "large polarons", "method": {"name": "r²SCAN, by Fröhlich's model and Feynman's solution of it, from the band masses, the Born charges and the vibrations at Γ", "program": "dft", "known_error": "In our tests on six simple semiconductors and halides, the electrons' coupling lay within 20% of the value that follows from measurements in five (listed by Devreese, arXiv:cond-mat/0004497) and was half of it in CuCl (whose measured phonon we took from memory), and holes, edges of d or f bands and compounds of Pb, Bi or Po weren't tested."}, "notes": ["Spin–orbit coupling is left out. Where an edge is made of the levels of Hf, other than s levels, it can change that carrier's mass severalfold, and the other values change with the mass.", "Masses are in electron masses, at the polar phonons' energy from each band edge, and α is the Fröhlich coupling. The model leaves out short-range forces, which can trap a carrier whatever its α.", "Here k is in the reciprocal vectors of the cell that is given.", "The remaining notes are on the crystal's structure and ground state.", "The gap in r²SCAN is typically 20 to 30% too narrow, by our tests."], "caution": "Some of these results are doubtful; see the notes after them.", "structure": {"cell": {"a": 6.633, "b": 6.692, "c": 3.101}, "sites": [["Hf", "2a", 0, 0, 0], ["Ti", "2c", 0.5, 0, 0.5], ["O", "4h", 0.205, 0, 0.5], ["O", "4i", 0, 0.3129, 0]], "relaxed_in": "r²SCAN", "starting_structure": "a calculated one from the Alexandria database"}, "values": {"electron_frohlich_coupling": null, "electron_polaron_binding_meV": null, "electron_polaron_mass_m_e": null, "hole_frohlich_coupling": null, "hole_polaron_binding_meV": null, "hole_polaron_mass_m_e": null, "mean_longitudinal_polar_phonon_meV": null}, "ground_state": {"method": "r²SCAN", "program": "dft", "energy_above_hull_meV_per_atom": 61, "magnetic_order": "none"}, "notes_on_the_results": {"notes": ["A vibration at Γ is imaginary, at 173i cm⁻¹, so the crystal would distort. That vibration's kinetic energy is 72% Ti and 25% O.", "ε∞ is 5.60. What follows is for the undistorted crystal, and leaves out any vibration that stays imaginary with the long wave's own field. By the others, 1/ε∞ − 1/ε₀, as a mean over directions, is 0.200. The longitudinal polar modes that screen most lie between 6 and 97 meV. One mean stands for them only roughly. Of all this, only ε∞ counts as a value.", "Electrons, at the zone-boundary point k = (0, 1, 0): the conductivity mass is 1.1, and α uses ⟨√m⟩² = 1.1. Summed over the polar modes, α is 3.89, and with a mean phonon of 51 meV the length √(ħ/2mω) is 8.2 Å. The polaron is bound by 211 meV, and its mass is 3.1. With the band's anisotropy, the coupling is taken to add to the polaron's mass as α = 4.35 would in a round band. Another valley at the zone-boundary point k = (0.5, 0.5, 0.5), 0.08 eV further from the gap, is left out. None of these numbers for the electrons counts as a value, since the crystal would distort.", "Holes, at Γ: the conductivity mass is 2.0, and α uses ⟨√m⟩² = 2.0. Summed over the polar modes, α is 5.58, and with a mean phonon of 49 meV the length √(ħ/2mω) is 6.2 Å. The polaron is bound by 301 meV, and its mass is 10. The polaron's binding and mass are unsure, since so strongly coupled a carrier may well trap itself and hop, which a large polaron's model doesn't describe. None of these numbers for the holes counts as a value, since the crystal would distort.", "The remaining notes are on the crystal's structure and ground state.", "Another structure of this formula, one from the Materials Project in space group P1, lies 32 meV per atom below the crystal."]}, "run_times": {"this_property": ["r²SCAN DFPT Γ-point phonons, permittivity and Born charges with their ground state (6 atoms, 192 k-points, further k-points of its own for the field's response): 16 s on 16 vCPUs (AMD EPYC).", "r²SCAN single point with band energies, 5 runs (6 atoms, 128 k-points): from 5 s (bands at 15 k-points) to 7 s (bands at 56 k-points) on 4 vCPUs (AMD EPYC), summing to 30 s.", "Together these used 6.3 vCPU-minutes."]}}